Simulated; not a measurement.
{"formula": "Cs2KMn3F12", "space_group": "C2/c", "property": "surface energy and band edges", "of": {"face": "(0 0 1)", "terminations": ["K, with Cs at 0.89 Å beneath it as cut", "Cs, with 3 F at 0.34 Å beneath it as cut"]}, "method": {"name": "r²SCAN+U (U = 1.7 eV on Mn) on a slab", "program": "dft"}, "notes": ["The slab's two sides differ, so its energy and stress are their means, and any pair of numbers is in the order of the terminations.", "With a U, the d or f electrons at a face may have several states, and no other was sought.", "The slab is bare and stoichiometric. A learned potential (PET-OMat) chose its cut.", "The remaining notes are on the crystal's structure and ground state.", "In our tests on five chlorides and bromides, the gap in r²SCAN with a U was up to 1.5 eV too narrow. We have tested no fluoride, whose gap may be several eV too narrow.", "r²SCAN+U can choose the wrong magnetic order, or give one to a crystal that really has none."], "caution": "Some of these results are doubtful; see the notes after them.", "values": {"mean_surface_energy_J_per_m2": null, "ionisation_energy_eV": null, "electron_affinity_eV": null}, "structure": {"cell": {"a": 13.145, "b": 7.61, "c": 12.611, "beta": 108.52}, "sites": [["Cs", "8f", 0.1912, 0.2135, 0.3244], ["K", "4e", 0, 0.7266, 0.25], ["Mn", "4a", 0, 0, 0], ["Mn", "4b", 0, 0.5, 0], ["Mn", "4c", 0.25, 0.25, 0], ["F", "8f", 0.0116, 0.0318, 0.146], ["F", "8f", 0.0519, 0.2327, 0.533], ["F", "8f", 0.0718, 0.4621, 0.1479], ["F", "8f", 0.1246, 0.4474, 0.9616], ["F", "8f", 0.164, 0.0773, 0.0354], ["F", "8f", 0.2015, 0.1842, 0.8526]], "relaxed_in": "r²SCAN+U (U = 1.7 eV on Mn)", "starting_structure": "a calculated one from the Materials Project", "slab": {"atoms": 72, "thickness_A": 23.9, "surface_cell": {"a": 7.61, "b": 7.59, "gamma": 120.1}}}, "ground_state": {"method": "r²SCAN+U", "program": "dft", "energy_above_hull_meV_per_atom": 0, "magnetic_order": "ferromagnetic", "kind_of_order_is_decided_in_this_method": false}, "notes_on_the_results": {"notes": ["Those differ slightly, which adds to the error of any difference between the runs, and can by itself fail a check.", "As cut, the slab has an electric field inside, from a polar cut or from charge that passes between its sides, and it wasn't relaxed. Another termination of this face needn't have one. Such a field tilts a slab's levels, and makes its energy depend on its thickness. So its figures are unreliable, and none is given as a value.", "The cut breaks 12.0 Cs–F (2.96 to 3.10 Å) and 10.0 K–F (2.64 to 3.04 Å) bonds per nm², besides 4.0 Cs–F (3.70 Å) contacts, for the two new faces together.", "The remaining notes are on the crystal's structure and ground state.", "The magnetic order is undecided, since the lowest states are too close to rank with confidence."], "on_the_method": {"known_error": "None applies, since it gives no value."}}, "run_times": {"this_property": ["The learned potential PET-OMat, first guess at the structure, which DFT may not use (36 atoms): 9 s on 4 vCPUs (AMD EPYC).", "The learned potential PET-OMat, screening and relaxations of candidate slabs, 5 runs: from 1.8 min (at most 96 atoms, 1 face) to 6.0 min (at most 200 atoms, 7 faces) on 16 vCPUs, summing to 19 min.", "r²SCAN+U single point, 22 runs (spin-polarised): from 13 s (36 atoms, 24 k-points) to 11 min (144 atoms, 6 k-points, cell with vacuum) on 16 vCPUs, summing to 61 min.", "r²SCAN+U single point, 5 runs (108 atoms, spin-polarised, cell with vacuum): from 16 min to 34 min (both of those: 40 k-points) on 32 vCPUs (Intel Xeon), summing to 1.8 h.", "r²SCAN+U relaxation in a fixed cell, 6 runs (spin-polarised): from 74 s (36 atoms, 30 k-points, 5 steps) to 18 min (108 atoms, 6 k-points, cell with vacuum, 7 steps) on 16 vCPUs, summing to 31 min.", "r²SCAN+U single point with band energies, 3 runs (spin-polarised): from 16 s (36 atoms, 15 k-points, bands at 1 k-point) to 12 min (144 atoms, 6 k-points, bands at 17 k-points, cell with vacuum) on 16 vCPUs, summing to 18 min.", "HSE06 single point with band energies (36 atoms, 15 k-points, bands at 2 k-points, spin-polarised): 74 s on 32 vCPUs (Intel Xeon).", "HSE06 single point, 2 runs (72 atoms, 2 k-points, spin-polarised, cell with vacuum): 37 to 54 min each on 32 vCPUs (Intel Xeon).", "r²SCAN+U single point (72 atoms, 9 k-points, spin-polarised, cell with vacuum): 7.8 min on 16 vCPUs (AMD EPYC).", "r²SCAN+U single point (72 atoms, 64 k-points, spin-polarised, cell with vacuum): 47 min on 32 vCPUs (Intel Xeon).", "Together these used 169 vCPU-hours.", "These runs were for 8 cuts of its faces together."]}}